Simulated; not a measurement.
{"material": "amorphous Sn₇₉Ge₁₆Ga₅ oxide", "family": "amorphous oxide semiconductors", "design": {"base": "Sn", "second": "Ga", "second_percent": 5, "third": "Ge", "third_percent": 16, "fourth": null, "fourth_percent": 0}, "nominal_atomic_percent": {"Ga": 1.68, "Ge": 5.38, "O": 66.39, "Sn": 26.55}, "method": "One cell of this glass, which learned potentials quenched from the melt and DFT then relaxed. One cell's values scatter about the glass's. Springs kept the hot anions from pairing. So fast a quench leaves more disorder than a real glass has, and the composition may really crystallise or unmix. VASP then calculated the cells in r²SCAN+rVV10 at one k-point, without spin. A cell counts as relaxed if no force is over 0.15 eV/Å. A learned potential proposes how the ions follow a strain or a field, and directions in which it slides are pinned. That can leave one cell's modulus a fifth too high. The moduli are Voigt's averages, an upper bound. Neighbours are counted within 1.32 times the cation's usual distance to its three nearest anions, and their means are over the cations. The mean bond length averages each kind of bond's median. The formation energy is from the elements' crystals and molecules, whose runs had their own cutoff and k-meshes, with no correction. The electrons' responses are plain r²SCAN's. The spectrum is of independent electrons on a finer mesh, with the empty bands raised by HSE06's shift. Tauc's line is fitted where α is 30,000 to 200,000 per cm, and no gap is given where it ends well below the cells' lowest transitions. The index is at 633 nm, from ε∞ in a finite field, with that spectrum's dispersion.", "check_against_measurements": {"summary": "Against measurements on dense films and bulk glasses of oxides and oxynitrides, this method's mean error, and its root-mean-square error in a change, were: density 1% low and 5% (45 cases); Young's modulus 18% low and 21% (29 cases); index 1% high and 3% (34 cases); dielectric constant κ 3% low and 37% (76 cases); Tauc gap 13% low and 23% (31 cases, and 1 with no value). Over amorphous materials of all sorts, they were 1% high and 2% for 50 bond lengths, and 1% high and 13% for 53 coordination numbers. No formation energy or thermal conductivity was compared.", "properties": {"density": {"bar": "met", "least_change_taken_as_resolved": "12%"}, "Young's modulus": {"bar": "missed, with an error in a change of 21% (23% among films), against a bar of 11% and 64% for predicting no change", "least_change_taken_as_resolved": "26%"}, "refractive index": {"bar": "missed, with an error in a change of 4.1% among films, against a bar of 3.5% and 19% for predicting no change", "least_change_taken_as_resolved": "7%"}, "dielectric constant κ": {"bar": "missed, with an error in a change of 37% (45% among films), against a bar of 15% and 90% for predicting no change", "least_change_taken_as_resolved": "57%"}, "mean bond length": {"bar": "missed, with an error in a change of 2.7% among films, against a bar of 2% and 22% for predicting no change", "least_change_taken_as_resolved": "4%"}, "mean coordination number": {"bar": "missed, with an error in a change of 13% (15% among films), against a bar of 10% and 69% for predicting no change", "least_change_taken_as_resolved": "17%"}}}, "atoms_in_the_cell": {"Ga": 2, "Ge": 5, "O": 67, "Sn": 27}, "density_g_per_cm3": 6.015, "youngs_modulus_gpa": 106.882, "mean_coordination": 5.471, "mean_bond_length_angstrom": 2.022, "formation_energy_ev_per_atom": -1.711, "bulk_modulus_gpa": 103.615, "shear_modulus_gpa": 40.239, "failures": [], "structure_from_the_learned_potential": {"cubic_cell_side_angstrom": 10.997, "positions_angstrom": {"Ga": [[7.983, 1.033, 0.036], [9.532, 5.647, 8.793]], "Ge": [[10.681, 3.656, 6.551], [10.352, 0.823, 2.19], [10.567, 8.421, 9.884], [6.869, 6.977, 7.452], [1.42, 9.849, 3.195]], "O": [[8.505, 6.666, 2.209], [0.886, 7.967, 6.644], [6.932, 8.677, 6.996], [8.896, 9.022, 3.352], [8.334, 6.047, 7.532], [8.453, 5.521, 10.275], [7.11, 5.192, 3.957], [6.247, 6.59, 5.766], [6.429, 8.437, 3.704], [8.798, 2.459, 10.367], [5.218, 0.999, 6.179], [5.651, 5.99, 8.409], [9.35, 7.073, 5.279], [10.77, 0.563, 10.142], [7.366, 0.294, 4.423], [5.078, 9.022, 9.817], [4.187, 2.114, 2.593], [6.204, 1.328, 0.663], [8.695, 0.491, 1.676], [4.9, 8.016, 1.51], [4.867, 3.689, 10.715], [0.451, 8.217, 3.557], [0.083, 10.183, 2.013], [7.247, 4.043, 0.831], [3.292, 10.427, 10.937], [7.211, 10.888, 9.765], [10.836, 4.192, 10.852], [10.88, 6.282, 1.288], [1.102, 10.151, 5.05], [6.942, 3.425, 8.495], [4.98, 4.73, 2.518], [1.319, 4.186, 6.714], [2.528, 4.859, 9.449], [5.651, 6.149, 0.05], [4.796, 3.371, 4.995], [5.245, 10.677, 3.162], [2.756, 9.055, 2.51], [3.546, 5.444, 5.954], [10.972, 6.691, 9.485], [3.178, 7.567, 8.145], [7.803, 0.601, 7.475], [9.91, 9.217, 8.519], [6.779, 2.527, 3.198], [6.759, 9.738, 0.946], [4.034, 3.578, 7.76], [1.558, 2.088, 8.926], [1.138, 9.115, 10.324], [9.416, 10.023, 6.17], [10.123, 3.918, 8.241], [9.449, 3.673, 2.573], [7.516, 7.949, 9.396], [1.774, 3.089, 4.083], [9.518, 8.615, 0.255], [9.815, 4.356, 5.264], [2.47, 4.638, 1.368], [2.541, 1.471, 6.157], [10.182, 1.103, 3.963], [2.588, 10.1, 8.403], [2.675, 1.918, 0.201], [0.338, 2.044, 1.467], [4.762, 1.308, 9.081], [7.766, 2.565, 5.775], [10.598, 1.839, 6.376], [1.917, 0.628, 3.175], [3.933, 9.149, 5.415], [2.742, 7.007, 0.136], [3.996, 6.748, 3.586]], "Sn": [[6.573, 4.657, 9.983], [1.05, 1.269, 4.919], [8.007, 9.709, 8.288], [3.094, 8.607, 9.912], [4.042, 6.17, 1.539], [2.244, 2.552, 2.132], [1.703, 0.263, 9.958], [5.463, 1.404, 4.268], [5.106, 5.338, 4.556], [9.147, 4.936, 1.122], [10.647, 2.531, 9.757], [7.285, 10.134, 2.832], [1.273, 5.583, 10.962], [2.957, 3.388, 5.881], [2.509, 9.039, 6.685], [8.803, 0.826, 5.711], [6.194, 1.903, 7.587], [5.26, 10.951, 10.542], [4.438, 8.77, 3.501], [3.381, 2.902, 9.571], [8.303, 3.619, 4.158], [5.663, 3.082, 1.587], [10.088, 8.02, 2.048], [10.527, 8.616, 5.379], [6.389, 7.998, 0.043], [3.684, 5.646, 7.933], [7.772, 7.091, 4.189]]}}, "structure_relaxed_by_dft": {"cubic_cell_side_angstrom": 10.968, "positions_angstrom": {"Ga": [[7.961, 1.006, 0.019], [9.507, 5.64, 8.763]], "Ge": [[10.66, 3.652, 6.54], [10.322, 0.832, 2.175], [10.538, 8.399, 9.86], [6.855, 6.982, 7.464], [1.413, 9.819, 3.179]], "O": [[8.442, 6.68, 2.186], [0.884, 7.935, 6.632], [6.918, 8.673, 6.932], [8.888, 9.025, 3.36], [8.323, 6.038, 7.48], [8.418, 5.541, 10.248], [7.096, 5.176, 3.939], [6.226, 6.571, 5.76], [6.416, 8.426, 3.699], [8.746, 2.444, 10.295], [5.192, 0.984, 6.174], [5.623, 5.975, 8.39], [9.354, 7.029, 5.235], [10.727, 0.549, 10.148], [7.349, 0.289, 4.429], [5.076, 8.964, 9.802], [4.173, 2.111, 2.601], [6.183, 1.309, 0.664], [8.661, 0.501, 1.677], [4.908, 7.994, 1.506], [4.853, 3.667, 10.685], [0.457, 8.19, 3.536], [0.082, 10.159, 1.985], [7.235, 4.025, 0.826], [3.293, 10.389, 10.929], [7.188, 10.83, 9.719], [10.787, 4.189, 10.824], [10.846, 6.285, 1.286], [1.082, 10.13, 5.036], [6.921, 3.445, 8.439], [4.967, 4.712, 2.516], [1.33, 4.175, 6.715], [2.514, 4.836, 9.432], [5.635, 6.126, 0.044], [4.802, 3.362, 4.999], [5.231, 10.658, 3.146], [2.756, 9.04, 2.482], [3.533, 5.437, 5.938], [10.961, 6.675, 9.455], [3.156, 7.543, 8.134], [7.797, 0.625, 7.457], [9.906, 9.211, 8.488], [6.773, 2.514, 3.187], [6.77, 9.701, 0.942], [4.029, 3.555, 7.741], [1.542, 2.069, 8.912], [1.134, 9.081, 10.338], [9.38, 9.992, 6.159], [10.096, 3.908, 8.224], [9.437, 3.674, 2.556], [7.48, 7.916, 9.304], [1.764, 3.092, 4.083], [9.453, 8.579, 0.243], [9.816, 4.342, 5.229], [2.458, 4.621, 1.376], [2.548, 1.455, 6.139], [10.147, 1.117, 3.953], [2.565, 10.082, 8.399], [2.669, 1.898, 0.211], [0.338, 2.057, 1.445], [4.755, 1.289, 9.064], [7.739, 2.57, 5.756], [10.573, 1.827, 6.381], [1.9, 0.637, 3.163], [3.894, 9.136, 5.389], [2.736, 6.981, 0.149], [3.984, 6.734, 3.581]], "Sn": [[6.555, 4.64, 9.951], [1.045, 1.267, 4.915], [8.008, 9.694, 8.216], [3.092, 8.575, 9.908], [4.044, 6.156, 1.537], [2.239, 2.552, 2.135], [1.69, 0.254, 9.968], [5.458, 1.404, 4.267], [5.097, 5.328, 4.552], [9.109, 4.949, 1.121], [10.61, 2.52, 9.744], [7.27, 10.118, 2.83], [1.264, 5.565, 10.944], [2.958, 3.377, 5.867], [2.496, 9.022, 6.686], [8.792, 0.836, 5.694], [6.172, 1.9, 7.573], [5.255, 10.895, 10.516], [4.428, 8.754, 3.485], [3.368, 2.882, 9.548], [8.292, 3.607, 4.14], [5.652, 3.063, 1.582], [10.049, 8.016, 2.041], [10.504, 8.591, 5.359], [6.423, 7.955, 0.046], [3.668, 5.624, 7.917], [7.74, 7.074, 4.205]]}}, "run_times": ["melt and quench on the learned potential PET-MAD-S 1.6 (with VASP's single points, to correct its pressure), 6 runs (98 to 101 atoms): 2,409 to 4,326 s each on 16 vCPUs (AMD EPYC).", "r²SCAN+rVV10 relaxation in VASP, 6 runs (98 to 101 atoms): 467 to 1,932 s each on 16 vCPUs (AMD EPYC, Intel Xeon).", "r²SCAN response to a field in VASP, 4 runs (98 to 99 atoms): 1,951 to 4,296 s each on 16 vCPUs (AMD EPYC).", "r²SCAN+rVV10 force constants in VASP, 4 runs (98 to 99 atoms): 1,065 to 1,535 s each on 16 vCPUs (AMD EPYC, Intel Xeon).", "r²SCAN+rVV10 elastic constants in VASP, 6 runs (98 to 101 atoms): 1,880 to 3,274 s each on 16 vCPUs (AMD EPYC).", "HSE06 levels in VASP, 4 runs (98 to 99 atoms): 173 to 197 s each on 16 vCPUs (Intel Xeon).", "r²SCAN optical spectrum in VASP, 4 runs (98 to 99 atoms): 1,122 to 2,527 s each on 16 vCPUs (AMD EPYC, Intel Xeon)."]}